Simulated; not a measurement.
{"formula": "RuBe2", "space_group": "P6_3/mmc", "property": "a calculation that gave no result", "of": {"calculation": "the spins' linear response", "settings": {"transition": "Curie", "functional": "r2SCAN"}}, "method": {"name": "the spins' linear response, for the crystal as relaxed in r²SCAN", "program": "dft"}, "notes": ["The remaining notes are on the crystal's structure and ground state.", "A real form can lie above another if it is made at high pressure or temperature. DFT can also misrank two forms, as r²SCAN puts rutile above anatase, and hcp Co above bcc."], "caution": "The crystal's structure or ground state is in some doubt; see the notes after the results.", "structure": {"cell": {"a": 4.322, "c": 7.016}, "sites": [["Ru", "4f", "1/3", "2/3", 0.0617], ["Be", "2a", 0, 0, 0], ["Be", "6h", 0.8308, 0.6616, 0.25]], "relaxed_in": "r²SCAN", "starting_structure": "a calculated one from the Materials Project"}, "ground_state": {"method": "r²SCAN", "program": "dft", "energy_above_hull_meV_per_atom": 91, "magnetic_order": "ferromagnetic", "kind_of_order_is_decided_in_this_method": false}, "notes_on_the_results": {"notes": ["The calculation in r²SCAN gave no ordering temperature. In this calculation the moments die, so there is nothing to couple.", "The remaining notes are on the crystal's structure and ground state.", "The crystal lies 91 meV per atom above another structure of this formula, one from our own calculations in space group P-62m.", "The magnetic order is undecided, since the lowest states are too close to rank with confidence. DFT often gives a metal weak moments that the real one lacks, so this one's may not be real.", "The ground state leaves out spin–orbit coupling, which is strong on Ru, and can change or remove the moments, and with them the order and any gap."]}, "run_times": {"this_calculation": ["r²SCAN single point (12 atoms, 196 k-points, spin-polarised, light settings): 9 s on 4 vCPUs (AMD EPYC)."]}}